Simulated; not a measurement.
{"formula": "VRh2Ir", "space_group": "Amm2", "property": "orbital make-up of the electronic states", "method": {"name": "r²SCAN, with Löwdin's projections of the states", "program": "our DFT code", "known_error": "In our tests on 61 crystals, our DFT code and VASP agreed within 0.05 eV on a centre and 1 point on a share nine times in ten, but another choice of orbitals often changes a share by 10 to 60% of itself, and typically moves a centre by 0.1 eV, or by 0.3 for an early metal's d and 0.7 for a metal's p."}, "notes": ["Our DFT code projects the states on free atoms' orbitals, made orthogonal by Löwdin's method, and our own script averages over energy, so counts and shares are approximate.", "A shell's centre is the mean energy of the middle 80% of its filled states, over all its element's atoms, and its marks are the means around their 10% and 90% points. Its count includes its share of the bonds, so a formally empty shell has one too.", "Energies are from the Fermi level, and states are counted down to −12 eV, or −17 for V 3d. A shell may have gaps between its marks, so its centre is a mean and needn't be a level. Weight in a distant band can pull a mark far out, and the centre too.", "Densities of states are of both spins, and are converged to about 5%, except beside narrow peaks and in dips. Those at the Fermi level are averaged over about 0.1 eV, so beside a steep edge they take in its tail.", "The rest of the states lies in shells that aren't named, such as most elements' outer s, or in no orbital, as between the atoms. Most metals' empty p shells aren't projected on, so their neighbours' counts and shares take in part of that weight.", "These states are calculated without spin–orbit coupling, which would split Ir 5d."], "structure": {"cell": {"a": 4.298, "b": 5.402, "c": 9.326}, "sites": [["V", "2a", 0, 0, 0], ["V", "2b", 0.5, 0, 0.3316], ["Rh", "2a", 0, 0, 0.4982], ["Rh", "2b", 0.5, 0, 0.8326], ["Rh", "4d", 0, 0.249, 0.2503], ["Ir", "4e", 0.5, 0.2492, 0.0823]], "relaxed_in": "r²SCAN", "starting_structure": "a calculated one from the Open Quantum Materials Database"}, "values": {"filled_shells": {"V 3d": {"electrons_per_atom": 3.8, "centre_eV": -2.31, "lower_mark_eV": -5.4, "upper_mark_eV": -0.5}, "Rh 4d": {"electrons_per_atom": 8.2, "centre_eV": -3.32, "lower_mark_eV": -5.7, "upper_mark_eV": -1.0}, "Ir 5d": {"electrons_per_atom": 7.8, "centre_eV": -3.67, "lower_mark_eV": -5.9, "upper_mark_eV": -1.0}}, "states_at_the_fermi_level_per_eV_per_atom": 0.49, "mean_states_per_eV_per_atom_in_ranges_from_the_fermi_level": {"−1.5 to 0 eV": 1.0, "−0.3 to 0 eV": 0.54, "0 to 0.3 eV": 0.52, "0 to 1.5 eV": 1.11}, "shares_at_the_fermi_level_percent": {"Rh 4d": 47, "Ir 5d": 21, "V 3d": 21, "the rest": 11}, "states_at_the_fermi_level_per_eV_per_atom_of_its_element": {"V 3d": 0.4, "Rh 4d": 0.46, "Ir 5d": 0.4}}, "ground_state": {"method": "r²SCAN", "program": "our DFT code", "energy_above_hull_meV_per_atom": 0, "magnetic_order": "none"}, "notes_on_the_results": {"notes": ["Within 1.5 eV of the Fermi level the density of states, per eV and atom and averaged over about 0.1 eV, is highest (1.69) at +1.10 eV. Within 1.5 eV of the Fermi level it is lowest (0.49) at the Fermi level."]}, "run_times": {"this_property": ["Our DFT code, r²SCAN single point with density of states (8 atoms, 8×8×8 k-mesh, 2,940-point k-mesh for the density of states): 47 s on 16 vCPUs (AMD EPYC)."]}}